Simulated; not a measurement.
{"formula": "Mo4(P4O13)(PO4)(P2O7)", "space_group": "P-1", "property": "electric field gradients and quadrupole couplings", "method": {"name": "r²SCAN+U (U = 2.7 eV on Mo)", "program": "dft", "known_error": "In our tests on 74 crystals, none a known magnet or with a U, 83 quadrupole couplings lay typically 10% from the measured ones, but small ones can be far off, and in four salts with nearly degenerate d orbitals Fe's Mössbauer splittings were mostly 1.6 to 3 times too large."}, "notes": ["The gradients are for atoms at rest. Vzz is the tensor's principal value of largest size. A coupling is the size of eQVzz/h, for the isotope's tabulated quadrupole moment Q (Stone, IAEA, INDC(NDS)-0833, 2021). A site's number counts its element's sites in the structure's order.", "The gradients are those of the magnetic state, whose order, uneven filling of the orbitals or slight distortion can give a site a gradient or an asymmetry that the structure's symmetry forbids. Where it makes a site's atoms differ, the largest is given. An NQR line leaves out the hyperfine field of that order, which would split it.", "The remaining notes are on the crystal's structure and ground state.", "The gap in r²SCAN+U may be too narrow, but a U on Mo or W can also open a gap in a crystal that is really a metal.", "r²SCAN+U can choose the wrong magnetic order, or give one to a crystal that really has none."], "caution": "Some of these results are doubtful; see the notes after them.", "values": {"sites": {"Mo1": {"Vzz_1e21_V_per_m2": -2.01, "asymmetry": 0.6, "isotope": "95Mo", "quadrupole_coupling_size_MHz": 1.07, "highest_NQR_line_MHz": 0.303}, "Mo2": {"Vzz_1e21_V_per_m2": 6.16, "asymmetry": 0.43, "isotope": "95Mo", "quadrupole_coupling_size_MHz": 3.28, "highest_NQR_line_MHz": 0.951}, "Mo3": {"Vzz_1e21_V_per_m2": -5.27, "asymmetry": 0.64, "isotope": "95Mo", "quadrupole_coupling_size_MHz": 2.8, "highest_NQR_line_MHz": 0.786}, "Mo4": {"Vzz_1e21_V_per_m2": 10.9, "asymmetry": 0.35, "isotope": "95Mo", "quadrupole_coupling_size_MHz": 5.8, "highest_NQR_line_MHz": 1.7}, "P1": {"Vzz_1e21_V_per_m2": 4.01, "asymmetry": 0.49}, "P2": {"Vzz_1e21_V_per_m2": 5.34, "asymmetry": 0.49}, "P3": {"Vzz_1e21_V_per_m2": 5.36, "asymmetry": 0.16}, "P4": {"Vzz_1e21_V_per_m2": -6.24, "asymmetry": 0.93}, "P5": {"Vzz_1e21_V_per_m2": -3.93, "asymmetry": 0.82}, "P6": {"Vzz_1e21_V_per_m2": 6.78, "asymmetry": 0.76}, "P7": {"Vzz_1e21_V_per_m2": 5.87, "asymmetry": 0.61}, "O1": {"Vzz_1e21_V_per_m2": 10.4, "asymmetry": 0.18, "Vzz_axis": "towards a neighbouring P", "isotope": "17O", "quadrupole_coupling_size_MHz": 6.43, "highest_NQR_line_MHz": 1.92}, "O2": {"Vzz_1e21_V_per_m2": 9.93, "asymmetry": 0.66, "Vzz_axis": "towards a neighbouring P", "isotope": "17O", "quadrupole_coupling_size_MHz": 6.15, "highest_NQR_line_MHz": 1.72}, "O3": {"Vzz_1e21_V_per_m2": 9.24, "asymmetry": 0.28, "Vzz_axis": "towards a neighbouring P", "isotope": "17O", "quadrupole_coupling_size_MHz": 5.72, "highest_NQR_line_MHz": 1.69}, "O4": {"Vzz_1e21_V_per_m2": 9.4, "asymmetry": 0.44, "Vzz_axis": "at 13° to its shortest bond (to P)", "isotope": "17O", "quadrupole_coupling_size_MHz": 5.82, "highest_NQR_line_MHz": 1.68}, "O5": {"Vzz_1e21_V_per_m2": 10.8, "asymmetry": 0.42, "Vzz_axis": "at 16° to its shortest bond (to P)", "isotope": "17O", "quadrupole_coupling_size_MHz": 6.68, "highest_NQR_line_MHz": 1.94}, "O6": {"Vzz_1e21_V_per_m2": 10.2, "asymmetry": 0.63, "Vzz_axis": "towards a neighbouring P", "isotope": "17O", "quadrupole_coupling_size_MHz": 6.3, "highest_NQR_line_MHz": 1.77}, "O7": {"Vzz_1e21_V_per_m2": 9.58, "asymmetry": 0.24, "Vzz_axis": "towards a neighbouring P", "isotope": "17O", "quadrupole_coupling_size_MHz": 5.93, "highest_NQR_line_MHz": 1.76}, "O8": {"Vzz_1e21_V_per_m2": 10.6, "asymmetry": 0.01, "Vzz_axis": "towards a neighbouring P", "isotope": "17O", "quadrupole_coupling_size_MHz": 6.57, "highest_NQR_line_MHz": 1.97}, "O9": {"Vzz_1e21_V_per_m2": 9.78, "asymmetry": 0.5, "Vzz_axis": "at 14° to its shortest bond (to P)", "isotope": "17O", "quadrupole_coupling_size_MHz": 6.05, "highest_NQR_line_MHz": 1.74}, "O10": {"Vzz_1e21_V_per_m2": 10.6, "asymmetry": 0.13, "Vzz_axis": "towards a neighbouring P", "isotope": "17O", "quadrupole_coupling_size_MHz": 6.55, "highest_NQR_line_MHz": 1.96}, "O11": {"Vzz_1e21_V_per_m2": 13.9, "asymmetry": 0.36, "Vzz_axis": "at 22° to its shortest bond (to P)", "isotope": "17O", "quadrupole_coupling_size_MHz": 8.57, "highest_NQR_line_MHz": 2.51}, "O12": {"Vzz_1e21_V_per_m2": 13.2, "asymmetry": 0.54, "Vzz_axis": "at 24° to its shortest bond (to P)", "isotope": "17O", "quadrupole_coupling_size_MHz": 8.16, "highest_NQR_line_MHz": 2.33}, "O13": {"Vzz_1e21_V_per_m2": 11.0, "asymmetry": 0.11, "Vzz_axis": "towards a neighbouring P", "isotope": "17O", "quadrupole_coupling_size_MHz": 6.79, "highest_NQR_line_MHz": 2.03}, "O14": {"Vzz_1e21_V_per_m2": 13.8, "asymmetry": 0.31, "Vzz_axis": "at 22° to its shortest bond (to P)", "isotope": "17O", "quadrupole_coupling_size_MHz": 8.56, "highest_NQR_line_MHz": 2.52}, "O15": {"Vzz_1e21_V_per_m2": 9.71, "asymmetry": 0.23, "Vzz_axis": "towards a neighbouring P", "isotope": "17O", "quadrupole_coupling_size_MHz": 6.01, "highest_NQR_line_MHz": 1.79}, "O16": {"Vzz_1e21_V_per_m2": 9.73, "asymmetry": 0.26, "Vzz_axis": "at 13° to its shortest bond (to P)", "isotope": "17O", "quadrupole_coupling_size_MHz": 6.02, "highest_NQR_line_MHz": 1.78}, "O17": {"Vzz_1e21_V_per_m2": 14.0, "asymmetry": 0.34, "Vzz_axis": "at 21° to its shortest bond (to P)", "isotope": "17O", "quadrupole_coupling_size_MHz": 8.64, "highest_NQR_line_MHz": 2.54}, "O18": {"Vzz_1e21_V_per_m2": 10.3, "asymmetry": 0.05, "Vzz_axis": "towards a neighbouring P", "isotope": "17O", "quadrupole_coupling_size_MHz": 6.36, "highest_NQR_line_MHz": 1.91}, "O19": {"Vzz_1e21_V_per_m2": 11.2, "asymmetry": 0.29, "Vzz_axis": "at 13° to its shortest bond (to P)", "isotope": "17O", "quadrupole_coupling_size_MHz": 6.91, "highest_NQR_line_MHz": 2.04}, "O20": {"Vzz_1e21_V_per_m2": 8.9, "asymmetry": 0.76, "Vzz_axis": "towards a neighbouring P", "isotope": "17O", "quadrupole_coupling_size_MHz": 5.51, "highest_NQR_line_MHz": 1.52}, "O21": {"Vzz_1e21_V_per_m2": 11.0, "asymmetry": 0.39, "Vzz_axis": "towards a neighbouring P", "isotope": "17O", "quadrupole_coupling_size_MHz": 6.81, "highest_NQR_line_MHz": 1.99}, "O22": {"Vzz_1e21_V_per_m2": 11.1, "asymmetry": 0.07, "Vzz_axis": "towards a neighbouring P", "isotope": "17O", "quadrupole_coupling_size_MHz": 6.86, "highest_NQR_line_MHz": 2.05}, "O23": {"Vzz_1e21_V_per_m2": 9.81, "asymmetry": 0.83, "Vzz_axis": "towards a neighbouring P", "isotope": "17O", "quadrupole_coupling_size_MHz": 6.07, "highest_NQR_line_MHz": 1.65}, "O24": {"Vzz_1e21_V_per_m2": 10.1, "asymmetry": 0.24, "Vzz_axis": "towards a neighbouring P", "isotope": "17O", "quadrupole_coupling_size_MHz": 6.24, "highest_NQR_line_MHz": 1.85}}}, "structure": {"cell": {"a": 10.437, "b": 10.392, "c": 10.975, "alpha": 108.62, "beta": 111.97, "gamma": 104.6}, "sites": [["Mo", "2i", 0.0011, 0.1087, 0.2566], ["Mo", "2i", 0.0128, 0.6657, 0.8861], ["Mo", "2i", 0.4846, 0.8274, 0.4127], ["Mo", "2i", 0.498, 0.3857, 0.0756], ["P", "2i", 0.237, 0.1766, 0.1203], ["P", "2i", 0.2422, 0.9682, 0.2435], ["P", "2i", 0.2447, 0.5335, 0.046], ["P", "2i", 0.2494, 0.6088, 0.4815], ["P", "2i", 0.2721, 0.7756, 0.7664], ["P", "2i", 0.3044, 0.0554, 0.7411], ["P", "2i", 0.3102, 0.3805, 0.5669], ["O", "2i", 0.1127, 0.5018, 0.3356], ["O", "2i", 0.134, 0.2232, 0.1802], ["O", "2i", 0.1339, 0.9878, 0.6711], ["O", "2i", 0.1371, 1, 0.3004], ["O", "2i", 0.1315, 0.3989, 0.0335], ["O", "2i", 0.1448, 0.7772, 0.8016], ["O", "2i", 0.1414, 0.2872, 0.4714], ["O", "2i", 0.1473, 0.0625, 0.9615], ["O", "2i", 0.1676, 0.5729, 0.9249], ["O", "2i", 0.1709, 0.83, 0.1013], ["O", "2i", 0.1889, 0.6604, 0.5965], ["O", "2i", 0.3178, 0.1074, 0.2195], ["O", "2i", 0.3367, 0.6608, 0.2003], ["O", "2i", 0.3499, 0.5293, 0.5439], ["O", "2i", 0.3498, 0.7496, 0.4971], ["O", "2i", 0.3538, 0.4409, 0.7322], ["O", "2i", 0.3606, 0.9359, 0.7899], ["O", "2i", 0.358, 0.072, 0.6371], ["O", "2i", 0.3671, 0.3149, 0.1582], ["O", "2i", 0.3717, 0.4924, 0.008], ["O", "2i", 0.3824, 0.1994, 0.886], ["O", "2i", 0.3842, 0.7337, 0.8566], ["O", "2i", 0.3813, 0.9765, 0.3689], ["O", "2i", 0.4113, 0.3114, 0.5357]], "relaxed_in": "r²SCAN+U (U = 2.7 eV on Mo)", "starting_structure": "a calculated one from the Materials Project"}, "ground_state": {"method": "r²SCAN+U", "program": "dft", "energy_above_hull_meV_per_atom": 21, "magnetic_order": "antiferromagnetic"}, "notes_on_the_results": {"notes": ["By Löwdin's projections, O11's p orbital along the axis of Vzz holds 1.47 electrons, and the two across it 1.80 each on average; O14's p orbital along the axis of Vzz holds 1.47 electrons, and the two across it 1.81 each on average; O17's p orbital along the axis of Vzz holds 1.47 electrons, and the two across it 1.81 each on average. These counts move charge from anions to cations, so they compare only between sites with like neighbours, and to about 0.03 electron. In our tests such counts followed large changes of a gradient, but not always those of about 10%.", "Where the asymmetry is near 1, Vzz's sign and axis say little.", "The remaining notes are on the crystal's structure and ground state.", "The electrons with a U may settle in several states, and this is the lowest that a search found in this cell.", "A U works against bonds between atoms of Mo or W, and favours moments in their place. In this crystal, atoms of Mo or W have moments, and their polyhedra share edges or faces. Not all such neighbours really bond. But if these do, their moments, their couplings and the gap may be false, and a form with shorter bonds may be more stable. An oxide may also seem much more stable than it is: of 36 with such moments, the U lowered the energy above the hull in 28, and by over 100 meV per atom in 11."]}, "run_times": {"this_property": ["r²SCAN+U single point with electric field gradients (140 atoms, 32 k-points, spin-polarised): 17 min on 32 vCPUs (Intel Xeon).", "r²SCAN+U single point (140 atoms, 32 k-points, spin-polarised): 17 min on 32 vCPUs (Intel Xeon).", "Together these used 18 vCPU-hours."]}}